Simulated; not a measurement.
{"formula": "SrBiO3", "space_group": "P2_1/c", "property": "core-level binding energy in X-ray photoemission", "of": {"line": "Bi 4f7/2"}, "method": {"name": "HSE06 without the valence electrons' spin–orbit coupling, with a core electron taken out of one atom in a supercell of 40 atoms, and the valence electrons relaxed (ΔSCF)", "program": "dft", "known_error": "In our tests without moments, this calculation in HSE06 put 15 measured lines of elements past Ti too low by 0.4 to 2.8 eV, so only differences between one element's crystals should be set against measurements."}, "notes": ["The hole leaves the supercell charged. The DFT code adds 0.35 eV for its periodic images, with the electrons' permittivity of 6.8 to 7.2 that it gives in r²SCAN.", "Counted from the valence band's top, an energy tells as much of that top as of the atom's charge, and a spectrum that is counted from the Fermi level would lie higher.", "The sites of Bi are numbered as the structure lists them, and a value without a site is the mean over its atoms.", "The energies are the calculation's own, with no measured line to set their scale. In the supercell, the DFT code's search for a lower state of the electrons was off. Satellites, vibrations and surfaces are left out.", "The remaining notes are on the crystal's structure and ground state.", "With spin–orbit coupling a gap in r²SCAN is usually too narrow, so it needn't be nearer the real one than the gap without."], "caution": "The crystal's structure or ground state is in some doubt; see the notes after the results.", "structure": {"cell": {"a": 5.948, "b": 6.128, "c": 10.362, "beta": 124.94}, "sites": [["Sr", "4e", 0.2365, 0.0502, 0.7507], ["Bi", "2a", 0, 0, 0], ["Bi", "2d", 0.5, 0, 0.5], ["O", "4e", 0.1298, 0.2154, 0.4413], ["O", "4e", 0.2344, 0.6932, 0.4476], ["O", "4e", 0.3419, 0.0417, 0.2376]], "relaxed_in": "r²SCAN", "starting_structure": "a measured one from the Crystallography Open Database"}, "values": {"binding_energy_from_the_valence_band_top_eV": 155.75, "binding_energy_from_the_valence_band_top_by_site_eV": {"Bi1": 155.73, "Bi2": 155.77}, "counted_from": "the valence band's top"}, "ground_state": {"method": "r²SCAN", "program": "dft", "energy_above_hull_meV_per_atom": 0, "magnetic_order": "none"}, "notes_on_the_results": {"notes": ["The same calculation in plain r²SCAN gives a mean of 157.25 eV. Part of that difference is the core's own, and alike in all of the element's crystals.", "The remaining notes are on the crystal's structure and ground state.", "Learned potentials relaxed some other structures of this formula and put them higher, and DFT didn't calculate them, so one may still be lower.", "At its size, the gap in r²SCAN is typically 20 to 40% too narrow, by our tests, and can be under half the real one."]}, "run_times": {"this_property": ["HSE06 single point (20 atoms, 36 k-points): 66 s on 16 vCPUs (AMD EPYC).", "r²SCAN DFPT permittivity and Born charges with their ground state (20 atoms, 96 k-points, 800-point k-mesh for the field's response in a reduced basis): 4.6 min on 16 vCPUs (AMD EPYC).", "pydefect, image-charge correction: 1 s on 4 vCPUs (Intel Xeon).", "HSE06 ΔSCF core-level binding energy from a ground state and a spin-polarised core-hole run, 2 runs (40 atoms, 18 k-points): 7.1 to 7.3 min each on 32 vCPUs (AMD EPYC).", "r²SCAN single point (20 atoms, 36 k-points): 7 s on 4 vCPUs (AMD EPYC).", "r²SCAN ΔSCF core-level binding energy from a ground state and a spin-polarised core-hole run, 2 runs (40 atoms, 18 k-points): 22 to 24 s each on 16 vCPUs (AMD EPYC).", "Together these used 9.4 vCPU-hours."]}}